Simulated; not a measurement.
{"formula": "Cu6TaNbTe8", "space_group": "P-4m2", "property": "phonon spectrum", "method": {"name": "harmonic phonons by finite displacements in r²SCAN+rVV10", "program": "The DFT code for the forces and phonopy 4.13 for the interpolation, with our own scripts for the force constants and sums", "known_error": "In our tests of r²SCAN on insulators without moments, the highest optical frequency at Γ, without any longitudinal shift, was typically 1.3% from the measured one (91 crystals) and the entropy at 298 K 1.2% (62), with nine in ten within about 6 and 4%, but one soft polar mode was 30% too low."}, "notes": ["The force constants are from frozen waves at 6 distinct wavevectors, on a superlattice that is at least 11 Å across.", "The LO–TO splitting is from Born charges and ε∞ found by perturbation theory with r²SCAN.", "The optical frequencies at Γ are without the shift of the longitudinal modes.", "The sums over the modes are given whether or not the crystal survives to each temperature, and leave out anharmonicity and thermal expansion.", "An instability between the calculated wavevectors could be missed, as could a weak one to a uniform strain.", "The Debye temperature is that of a Debye spectrum with the same mean frequency, and can lie far from the usual one, which rests on the sound waves.", "The dispersion's lines are in the reciprocal axes of the conventional cell, and run from Γ up to the wave that doubles the primitive cell. A point with * is interpolated, which is least sure for the lowest branches, and can make a real mode imaginary. At ζ = 0 the longitudinal modes have their shift for that direction.", "The values leave out spin–orbit coupling.", "The remaining notes are on the crystal's structure and ground state.", "r²SCAN+rVV10 puts Cu's and Ag's filled d levels too high, so such a compound's gap is typically 0.6 to 1.1 eV too narrow, and can close."], "values": {"has_imaginary_modes": false, "highest_frequency_cm-1": 267, "optical_frequencies_at_gamma_cm-1": [39, 59, 59, 59, 65, 65, 65, 72, 72, 80, 95, 97, 97, 106, 106, 116, 116, 135, 135, 139, 141, 141, 145, 149, 160, 160, 168, 168, 168, 168, 170, 173, 173, 173, 173, 173, 173, 179, 190, 225, 225, 226, 264, 264, 266], "highest_longitudinal_frequency_at_gamma_cm-1": 267, "frequencies_at_zone_boundary_cm-1": {"X": [34, 35, 36, 38, 52, 55, 60, 61, 66, 66, 70, 70, 91, 94, 96, 98, 104, 105, 118, 121, 123, 124, 138, 143, 146, 148, 152, 156, 164, 164, 168, 168, 169, 169, 170, 171, 172, 172, 173, 173, 184, 187, 225, 226, 226, 263, 265, 266], "M": [37, 38, 38, 39, 60, 60, 60, 61, 65, 65, 75, 75, 93, 96, 96, 100, 100, 101, 114, 114, 128, 128, 137, 140, 140, 142, 156, 158, 164, 164, 169, 169, 169, 169, 170, 170, 170, 172, 172, 173, 186, 188, 224, 225, 225, 264, 264, 264], "Z": [38, 38, 38, 38, 38, 60, 60, 63, 69, 69, 70, 75, 78, 78, 97, 97, 100, 113, 125, 125, 126, 128, 138, 140, 140, 157, 158, 158, 158, 164, 169, 169, 169, 169, 170, 171, 171, 175, 175, 175, 187, 195, 226, 226, 226, 266, 267, 267], "A": [39, 39, 57, 57, 58, 60, 60, 60, 70, 72, 72, 74, 79, 80, 103, 103, 106, 107, 113, 116, 116, 118, 142, 142, 148, 151, 158, 160, 160, 160, 168, 168, 169, 170, 172, 172, 172, 174, 174, 174, 188, 191, 224, 226, 226, 264, 266, 266], "R": [45, 46, 47, 48, 50, 51, 60, 62, 66, 68, 69, 74, 87, 87, 90, 93, 110, 113, 116, 120, 121, 124, 140, 140, 150, 153, 158, 158, 160, 161, 168, 168, 169, 169, 171, 171, 172, 173, 174, 174, 188, 191, 225, 225, 227, 265, 266, 267]}, "dispersion_cm-1": {"(ζ, 0, 0)": {"ζ = 0": [0, 0, 0, 39, 59, 59, 59, 65, 65, 65, 72, 72, 80, 95, 97, 98, 106, 106, 116, 116, 135, 135, 139, 141, 141, 145, 149, 160, 160, 168, 168, 168, 168, 170, 173, 173, 173, 173, 173, 173, 179, 190, 225, 226, 227, 264, 265, 266], "ζ = 1/4*": [19, 19, 31, 41, 51, 57, 60, 64, 65, 67, 68, 72, 86, 95, 97, 99, 104, 106, 116, 118, 127, 130, 139, 143, 144, 147, 149, 158, 161, 168, 168, 168, 168, 169, 170, 172, 172, 173, 173, 173, 182, 189, 225, 226, 226, 264, 265, 266], "ζ = 1/2": [34, 35, 36, 38, 52, 55, 60, 61, 66, 66, 70, 70, 91, 94, 96, 98, 104, 105, 118, 121, 123, 124, 138, 143, 146, 148, 152, 156, 164, 164, 168, 168, 169, 169, 170, 171, 172, 172, 173, 173, 184, 187, 225, 226, 226, 263, 265, 266]}, "(ζ, ζ, 0)": {"ζ = 0": [0, 0, 0, 39, 59, 59, 59, 65, 65, 65, 72, 72, 80, 95, 97, 98, 106, 106, 116, 116, 135, 135, 139, 141, 141, 145, 149, 160, 160, 168, 168, 168, 168, 170, 173, 173, 173, 173, 173, 173, 179, 190, 225, 226, 227, 264, 265, 266], "ζ = 1/4*": [25, 26, 42, 45, 49, 49, 63, 64, 65, 65, 70, 74, 89, 94, 97, 100, 103, 104, 115, 120, 123, 131, 138, 141, 144, 146, 152, 158, 162, 168, 168, 168, 168, 169, 170, 171, 172, 173, 173, 173, 183, 189, 225, 226, 226, 264, 264, 265], "ζ = 1/2": [37, 38, 38, 39, 60, 60, 60, 61, 65, 65, 75, 75, 93, 96, 96, 100, 100, 101, 114, 114, 128, 128, 137, 140, 140, 142, 156, 158, 164, 164, 169, 169, 169, 169, 170, 170, 170, 172, 172, 173, 186, 188, 224, 225, 225, 264, 264, 264]}, "(0, 0, ζ)": {"ζ = 0": [0, 0, 0, 39, 59, 59, 59, 65, 65, 65, 72, 72, 80, 96, 97, 97, 106, 106, 116, 116, 135, 135, 139, 141, 141, 145, 149, 160, 160, 168, 168, 168, 168, 170, 173, 173, 173, 173, 173, 173, 179, 190, 225, 225, 227, 264, 264, 267], "ζ = 1/4*": [25, 25, 38, 42, 49, 49, 62, 64, 64, 70, 70, 70, 79, 88, 97, 97, 101, 119, 121, 121, 122, 131, 140, 141, 141, 152, 154, 159, 159, 168, 168, 168, 168, 169, 169, 172, 172, 174, 174, 174, 184, 192, 225, 225, 227, 265, 265, 267], "ζ = 1/2": [38, 38, 38, 38, 38, 60, 60, 63, 69, 69, 70, 75, 78, 78, 97, 97, 100, 113, 125, 125, 126, 128, 138, 140, 140, 157, 158, 158, 158, 164, 169, 169, 169, 169, 170, 171, 171, 175, 175, 175, 187, 195, 226, 226, 226, 266, 267, 267]}}, "density_of_states": {"bin_width_cm-1": 20, "percent_of_modes": [0, 3, 10, 12, 8, 8, 7, 11, 24, 4, 0, 6, 0, 6]}, "mean_frequency_cm-1": 135, "mean_frequency_by_element_cm-1": {"Cu": 139, "Ta": 146, "Nb": 210, "Te": 122}, "debye_temperature_of_the_mean_frequency_K": 260, "widest_gap_cm-1": 36, "branch_groups": [{"branches": 42, "range_cm-1": [0, 195], "kinetic_energy_percent": {"Te": 52, "Cu": 42}}, {"branches": 3, "range_cm-1": [224, 227], "kinetic_energy_percent": {"Te": 48, "Ta": 41, "Cu": 11}}, {"branches": 3, "range_cm-1": [263, 267], "kinetic_energy_percent": {"Nb": 66, "Te": 30}}], "zero_point_energy_meV_per_atom": 25.2, "vibrational_free_energy_meV_per_atom": {"50 K": 24, "100 K": 19, "200 K": -6, "298 K": -41, "600 K": -194, "1000 K": -456}, "vibrational_entropy_J_per_K_mol_atoms": {"50 K": 5.9, "100 K": 15.6, "200 K": 30.0, "298 K": 39.3, "600 K": 56.4, "1000 K": 69.0}, "isochoric_heat_capacity_J_per_K_mol_atoms": {"50 K": 9.8, "100 K": 18.0, "200 K": 22.8, "298 K": 23.9, "600 K": 24.7, "1000 K": 24.8}, "isochoric_specific_heat_at_298_K_J_per_g_K": 0.228, "mean_on_site_force_constant_N_per_m": {"Cu": 81, "Ta": 283, "Nb": 277, "Te": 140}, "rms_displacement_along_one_axis_at_298_K_Å": {"Cu": 0.115, "Ta": 0.084, "Nb": 0.083, "Te": 0.101}, "rms_displacement_along_one_axis_at_0_K_Å": {"Cu": 0.049, "Ta": 0.031, "Nb": 0.035, "Te": 0.038}, "rms_displacement_by_axis_at_298_K_Å": {"Cu": {"c": 0.115, "perpendicular to c": 0.115}, "Ta": {"c": 0.084, "perpendicular to c": 0.084}, "Nb": {"c": 0.083, "perpendicular to c": 0.083}, "Te": {"c": 0.101, "perpendicular to c": 0.101}}}, "structure": {"cell": {"a": 8.347, "c": 5.902}, "sites": [["Cu", "1a", 0, 0, 0], ["Cu", "1b", 0.5, 0.5, 0], ["Cu", "4i", 0.2504, 0.2504, 0.5], ["Ta", "1c", 0.5, 0.5, 0.5], ["Nb", "1d", 0, 0, 0.5], ["Te", "4j", 0.2594, 0, 0.2408], ["Te", "4k", 0.2407, 0.5, 0.2405]], "relaxed_in": "r²SCAN+rVV10", "starting_structure": "a calculated one from the Materials Project"}, "ground_state": {"method": "r²SCAN+rVV10", "program": "dft", "energy_above_hull_meV_per_atom": 0, "magnetic_order": "none"}, "notes_on_the_results": {"notes": ["The zone's boundary is listed only where a wave doubles the cell. The softest mode there has 61% of its kinetic energy on Te, 23% on Cu and 17% on Ta, and moves the atoms mostly perpendicular to c."]}, "run_times": {"this_property": ["r²SCAN+rVV10 single point (16 atoms, 64 k-points): 63 s on 4 vCPUs (Intel Xeon).", "r²SCAN+rVV10 single point, 70 runs: from 10 s (16 atoms, 64 k-points) to 2.2 min (32 atoms, 32 k-points) on 16 vCPUs, summing to 44 min.", "r²SCAN DFPT permittivity and Born charges with their ground state (16 atoms, 54 k-points, further k-points of its own for the field's response): 69 s on 16 vCPUs (Intel Xeon).", "phonopy, phonon spectrum and thermal properties from given force constants (16 atoms): 2 s on 4 vCPUs (AMD EPYC).", "phonopy, phonon density of states from given force constants (16 atoms): 2 s on 4 vCPUs (AMD EPYC).", "phonopy, phonon dispersion from given force constants (16 atoms): 1 s on 4 vCPUs (AMD EPYC).", "Together these used 12 vCPU-hours."]}}